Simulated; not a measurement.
{"formula": "Fe5Si2B", "space_group": "I4/mcm", "property": "magnetocrystalline anisotropy and orbital moments", "method": {"name": "r²SCAN with spin–orbit coupling, in the projected form, by second variation, summed by tetrahedra, without the spins' canting", "program": "dft", "known_error": "On 20 ferromagnetic metals in our tests, given their measured structures and orders, it had the measured easy direction for 16 and the anisotropy constant within a factor of two for 10, but another order can reverse its sign. r²SCAN has no unique form for spins that can tilt. On 60 random magnets with small cells, in the DFT code but with smearing, older PAW data and coarser k-meshes, the spin–orbit part in its multicollinear form, which we trust less, differed from the projected form's by a median of 21%, and had the other sign for 6."}, "notes": ["The anisotropy is for 0 K, and includes the dipolar energy. We haven't tested the orbital moments against measurements.", "The remaining notes are on the crystal's structure and ground state.", "r²SCAN puts the magnetic metals Cr, Fe and Co too low in energy beside many of their compounds, so one that has been made can seem unstable, most of all where that element is among its competing phases.", "r²SCAN can give a metal moments that are too large, or that the real one lacks, and can choose the wrong order."], "values": {"anisotropy_constant_MJ_per_m3": 2.02, "anisotropy_energy_meV_per_magnetic_atom": 0.21, "easy_axis": "c", "hard_axis": "[1 −1 0]", "direction_is_clear_of_the_k_point_error": true, "orbital_moments_μB": {"spins along c": {"Fe1": 0.063, "Fe2": 0.051}, "spins along [110]": {"Fe1": 0.051, "Fe2": 0.05}}}, "structure": {"cell": {"a": 8.72, "c": 4.414}, "sites": [["Fe", "4b", 0, 0.5, 0.25], ["Fe", "16k", 0.0692, 0.2092, 0], ["Si", "8h", 0.1692, 0.6692, 0], ["B", "4a", 0, 0, 0.25]], "relaxed_in": "r²SCAN", "starting_structure": "a calculated one from the Materials Project"}, "ground_state": {"method": "r²SCAN", "program": "dft", "energy_above_hull_meV_per_atom": 46, "magnetic_order": "antiferromagnetic"}, "notes_on_the_results": {"notes": ["In the calculated order, spins are parallel out to 2.52 Å, and opposed in half of the Fe2–Fe2 pairs at 2.72 Å and in none at 2.73 Å. An element's sites are numbered as they come in the structure. The real crystal's pattern can be another.", "Spin–orbit coupling is added to the collinear state by second variation. In r²SCAN the spin moments within atomic spheres are Fe1 ±2.35; Fe2 ±2.25 and ±2.13; Si ±0.11 and ±0.03 μB.", "The easiest direction is c. Spins along [110] cost 0.211 meV per magnetic atom more, and along [1 −1 0], the hardest, 0.227. The barrier between the first two is K = 2.02 MJ/m³, to within about 0.22 from the k-points and how they are summed. The order has less symmetry than the crystal, and this is for the domain whose spins are reversed by the shortest step along [1 −1 1] and kept by that along [111].", "In meV per magnetic atom, the energy along [110] less that along c is made of +0.157 from spin–orbit coupling in second variation with smearing, +0.047 from removing the smearing and +0.008 from the dipolar fields between the atoms (without a sample's shape). Half the change in each element's spin–orbit energy is Fe +0.155, Si +0.000, B +0.000. That splits what two elements cause together equally between them, and would add up to the first part if second order were exact.", "Orbital moments are means over a site's atoms, projected on orthogonalised (Löwdin) atomic orbitals, in second variation, and positive where parallel to the atom's spin.", "The dipolar part is summed over the spin density of the run without spin–orbit coupling. It leaves out each atom's field on itself, taking an atom to be all the points that lie nearest to it. With touching spheres as the atoms, it would be +0.009 meV per magnetic atom, in place of +0.008.", "In its projected form, r²SCAN sees the spin density only along the direction that is being tested, so a tilt of the spins away from that direction has no exchange field. Symmetry lets the spins cant when they lie along some of these directions. The projected form leaves out the energy of that canting, which can exceed the whole anisotropy, and reverse its sign.", "The finest k-mesh has 2,916 points. The directions' energies are summed on it by tetrahedra, which have no smearing but converge more slowly with the k-mesh. The density, the spin and orbital moments and the elements' shares have a Gaussian smearing of 0.1 eV. The PAW data and the cutoff, of 561 eV, are the defaults of the DFT code."]}, "run_times": {"this_property": ["r²SCAN single point (32 atoms, 108 k-points, spin-polarised): 36 s on 8 vCPUs (Intel Xeon).", "NumPy and SciPy, dipolar sum over the spin density: 9 s on 8 vCPUs (Intel Xeon).", "r²SCAN single point with force-theorem magnetic anisotropy, continued from the converged state, 2 runs (32 atoms, 108 k-points, spin-polarised): 11 min (864-point k-mesh for the non-self-consistent bands) and 23 min (2,916-point k-mesh for the non-self-consistent bands) on 8 vCPUs (Intel Xeon).", "Together these used 4.6 vCPU-hours."]}}